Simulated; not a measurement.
{"formula": "NbS3", "space_group": "P-1", "property": "surface energy and band edges", "of": {"face": "(1 0 -2)", "termination": "S, with half a plane of S at 0.17 Å, S at 1.49 Å, S at 1.62 Å, half a plane of Nb at 1.92 Å, S at 3.16 Å, S at 3.28 Å, S at 3.59 Å, half a plane of S at 3.75 Å and S at 4.27 Å beneath it as cut"}, "method": {"name": "r²SCAN+rVV10 on a slab, with HSE06 for the band edges that are marked so", "program": "dft", "known_error": "In our tests on ten faces, ionisation energies were on average 0.4 eV off in HSE06 and 0.8 in r²SCAN, and up to 1.1 and 1.7 too low (MgO), and seven faces' affinities 0.3 and 0.4 eV off on average, and up to 0.9 and 1.2; the surface energy is untested."}, "notes": ["Layers, chains or molecules can stay where the learned potential left them, with forces under the limit, so the outer atoms' moves are unsure.", "The cut isn't flat, but goes round some atoms.", "The cut breaks 4.7 Nb–S (2.64 to 2.67 Å) bonds per nm², for the two new faces together.", "The slab is bare and stoichiometric. A learned potential (PET-OMat) chose its cut and starting positions, from which r²SCAN+rVV10 relaxed it, with its middle held. A reconstruction may have been missed."], "caution": "The crystal's structure or ground state is in some doubt; see the notes after the results.", "structure": {"cell": {"a": 4.995, "b": 6.754, "c": 9.184, "alpha": 90.07, "beta": 97.19, "gamma": 90.02}, "sites": [["Nb", "2i", 0.2137, 0.0973, 0.3447], ["Nb", "2i", 0.2167, 0.6492, 0.3537], ["S", "2i", 0.0244, 0.6229, 0.8126], ["S", "2i", 0.0352, 0.133, 0.837], ["S", "2i", 0.26, 0.3661, 0.544], ["S", "2i", 0.2651, 0.8856, 0.5633], ["S", "2i", 0.3662, 0.8678, 0.1564], ["S", "2i", 0.3779, 0.3764, 0.1857]], "relaxed_in": "r²SCAN+rVV10", "starting_structure": "a calculated one from the Materials Project", "slab": {"atoms": 96, "thickness_A": 21.5, "surface_cell": {"a": 6.75, "b": 12.7, "gamma": 90.1}}}, "values": {"surface_energy_J_per_m2": 0.44, "ionisation_energy_eV": 4.83, "electron_affinity_eV": 4.36, "ionisation_energy_hse06_eV": 5.15, "electron_affinity_hse06_eV": 4.06, "gap_at_face_eV": 0.47, "tensile_surface_stress_averaged_over_directions_N_per_m": 0.5, "outer_atoms_move_out_from_slab_middle_A": {"S": -0.2}}, "ground_state": {"method": "r²SCAN+rVV10", "program": "dft", "energy_above_hull_meV_per_atom": 21, "magnetic_order": "none"}, "notes_on_the_results": {"notes": ["Another cut of this face gives 0.4 J/m².", "The remaining notes are on the crystal's structure and ground state.", "The crystal lies 21 meV per atom above another structure of this formula, one from the Materials Project in space group P2_1/m.", "In r²SCAN+rVV10, a gap as narrow as this crystal's is often half the real one, or less."]}, "run_times": {"this_property": ["The learned potential PET-OMat, first guess at the structure, which DFT may not use (16 atoms): 11 s on 4 vCPUs (Intel Xeon).", "The learned potential PET-OMat, screening and relaxations of candidate slabs, 3 runs (at most 128 atoms): from 1.8 min (1 face) to 5.9 min (14 faces) on 16 vCPUs (AMD EPYC), summing to 10 min.", "r²SCAN+rVV10 relaxation in a fixed cell, 8 runs (cell with vacuum): from 74 s (48 atoms, 20 k-points, 2 steps) to 17 min (96 atoms, 8 k-points, 5 steps) on 16 vCPUs (AMD EPYC), summing to 72 min.", "r²SCAN+rVV10 single point, 15 runs: from 10 s (16 atoms, 150 k-points) to 5.5 min (96 atoms, 15 k-points, cell with vacuum) on 16 vCPUs (AMD EPYC), summing to 25 min.", "r²SCAN+rVV10 single point with band energies, 6 runs: from 11 s (16 atoms, 64 k-points, bands at 1 k-point) to 9.5 min (96 atoms, 15 k-points, bands at 17 k-points, cell with vacuum) on 16 vCPUs (AMD EPYC), summing to 26 min.", "HSE06 single point with band energies (16 atoms, 64 k-points, bands at 5 k-points): 2.8 min on 32 vCPUs (Intel Xeon).", "HSE06 single point, 2 runs (cell with vacuum): 11 min (32 atoms, 12 k-points) and 18 min (48 atoms, 6 k-points) on 16 vCPUs (AMD EPYC).", "HSE06 single point, 2 runs (64 atoms, 6 k-points, cell with vacuum): 32 to 39 min each on 32 vCPUs.", "Together these used 83 vCPU-hours.", "These runs were for 4 cuts of its faces together."]}}